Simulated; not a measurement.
{"material": "amorphous SiO₂/largely crystalline HfO₂ with an oxide layer of 75% Nb and 25% Y", "family": "dipole layers between amorphous silica and largely crystalline hafnia", "design": {"dopant": "Y", "codopant": "Nb", "share": 75}, "added_cations_1e14_per_cm2": {"Nb": 5.44, "Y": 1.81}, "method": "Learned potentials made this structure. NEP89 quenched the two films, and PET-MAD relaxed them, and then, with every mass set to 25 u, melted the middle of the stack at 5000 K, held it at 3200 K for 4.5 ps, cooled it to 1400 K in 9 ps and then to 100 K, and relaxed it. r²SCAN at 500 eV (PAW, Γ point, dipole correction) then relaxed it for up to 12 steps, towards 0.12 eV/Å. Atoms tagged 0 stayed where the potentials put them, and those tagged 2 moved as one body. The undoped stacks' and crystalline oxides' values were calculated beforehand in the DFT code, with the same PAW files. A threshold shift is the vacuum step of a blank, which is the same stack with a layer of HfO₂, less this stack's.", "check_against_measurements": "This method missed its check: for six elements, differences between mean shifts were 0.32 V off, where 0.25 was allowed and predicting no change gives 0.44. That supports a large change's direction, and not its size. The other quantities are unchecked. No measured shift was compared for Nb. Measured with Y alone, in other stacks: −0.14 V for 0.1 nm of its oxide, and −0.22 V for 0.7 nm (Zheng et al., IEEE Transactions on Electron Devices, 2022).", "limits": "There is no silicon channel, gate metal or fixed charge, and the layer was put at the interface by hand. The potentials have no explicit long-range electrostatics. PET-MAD's energies favour large dipoles more than r²SCAN's do, so it probably exaggerates differences between layers. The slab's free faces can set its gap. The melt's height is fixed by an assumed volume for each oxide, which the added thickness mostly repeats.", "note": "This is one small glass. Its step scatters from glass to glass by 0.6 to 1.2 V, depending on the layer, so only the mean of many is a prediction. A state's shares are as the DFT code divides it among the atoms, and another division would give other shares.", "zero_of_the_shifts": "The blank only adds HfO₂ to HfO₂, which should shift nothing, yet its vacuum step lies 0.26 ± 0.05 V from that of the stack with no layer, for an unknown cause. So the zero of these shifts is unsure by about that much, and those from the blank were mostly more negative than the measured ones. This layer's mean shift is negative from the blank and positive from the stack with no layer, so the calculation doesn't show which way it moves a threshold.", "threshold_shift_of_all_cells_V": {"mean": -0.268, "standard_error": 0.062, "cells": 126, "mean_from_the_stack_with_no_layer": 0.007}, "r2SCAN": {"vacuum_step_hafnia_less_silica_eV": -1.739, "slab_gap_eV": 2.907, "highest_filled_state_shares": {"O": 0.95, "Si": 0.03, "Hf": 0.0, "Nb": 0.0, "Y": 0.02}, "lowest_empty_state_shares": {"O": 0.33, "Si": 0.0, "Hf": 0.03, "Nb": 0.63, "Y": 0.0}, "threshold_shift_V": 0.131, "largest_force_left_eV_per_angstrom": 0.094, "dopants": {"Nb": {"effective_coordination_number": 4.49, "oxygen_bond_angstrom": 1.907, "share_of_its_oxygens_on_Si": 0.22, "share_of_its_oxygens_on_Hf": 0.35}, "Y": {"effective_coordination_number": 5.35, "oxygen_bond_angstrom": 2.262, "share_of_its_oxygens_on_Si": 0.5, "share_of_its_oxygens_on_Hf": 0.1}}, "Si_O_Si_bridges": 43, "oxygens_on_one_Si": 10, "O_O_bonds": 0}, "structure_from_the_learned_potentials": {"cell_angstrom": [10.5, 10.5, 30.0], "elements": "O O O Si O Si O Si O O O Si Si O Si O Si O O Si O O O Si Si O O O Si Si O Si O Si O Si O Si O Si O O Si O Si O O O O Si O O O O O O O O O O Si O Si O Si O O O O O Si O Hf Hf O Hf O O O O O O Hf O Hf Hf O Hf O Hf O O O O O Hf Hf Hf O O Hf O Hf O O O O Hf Hf O O O Hf O O O Hf O O Hf O O O Hf O O O O O O Hf O Hf O O O Hf O O Hf O O Hf O O Nb O O O O O Nb O Nb O O O O Y O O O O Nb O Nb O Y Nb O", "tags": "11101001101000111110100100000011100101010110010010110101001111001000111022211212212212111122111211121212112121212212112221222121211121221212122111111111111111111111111111", "positions_angstrom": [[2.502, 5.793, 10.173], [3.484, 1.623, 11.923], [4.539, 0.237, 9.978], [3.048, 6.274, 8.716], [5.655, 5.642, 9.934], [3.704, 4.766, 6.251], [3.866, 1.414, 7.761], [3.607, 0.138, 11.248], [9.941, 8.289, 12.393], [5.513, 8.206, 5.636], [4.662, 6.176, 14.356], [8.765, 9.824, 6.569], [5.03, 0.634, 8.578], [2.208, 0.648, 5.812], [2.402, 8.036, 16.228], [4.608, 9.741, 12.177], [5.606, 7.13, 9.316], [7.559, 9.444, 11.794], [8.538, 1.574, 10.085], [8.962, 6.721, 6.76], [5.981, 8.232, 13.574], [8.94, 5.704, 8.04], [10.147, 10.12, 5.724], [2.627, 5.85, 11.818], [7.987, 1.631, 8.555], [7.657, 6.452, 5.789], [0.04, 3.918, 9.197], [5.44, 9.821, 7.686], [5.764, 9.775, 6.079], [8.961, 4.293, 8.836], [1.831, 9.564, 16.503], [6.027, 8.851, 12.029], [0.792, 1.356, 9.331], [3.611, 1.467, 6.161], [2.461, 5.691, 5.648], [5.258, 7.591, 14.898], [8.666, 0.412, 7.758], [9.18, 1.816, 11.556], [1.766, 6.825, 7.894], [0.886, 10.246, 9.449], [6.324, 6.992, 7.833], [7.874, 4.303, 10.064], [3.687, 3.128, 11.274], [6.371, 1.542, 8.628], [6.106, 6.777, 6.228], [9.602, 0.417, 12.214], [8.414, 3.063, 7.906], [5.112, 5.533, 5.825], [2.136, 10.007, 10.685], [1.471, 6.856, 6.286], [5.982, 8.052, 10.591], [10.058, 9.535, 10.101], [4.819, 0.511, 5.484], [3.436, 4.431, 12.249], [8.879, 8.308, 7.165], [5.236, 3.282, 10.731], [3.632, 4.993, 7.871], [3.628, 3.132, 5.838], [1.514, 7.416, 15.014], [0.045, 2.71, 11.459], [9.219, 9.459, 11.605], [10.236, 5.94, 18.943], [1.202, 9.896, 6.231], [1.726, 8.403, 5.751], [6.39, 4.48, 10.758], [1.096, 9.805, 7.835], [4.09, 7.516, 8.914], [7.354, 10.024, 5.752], [8.055, 2.461, 12.505], [2.448, 3.151, 10.198], [0.872, 2.814, 10.052], [10.402, 6.494, 6.018], [4.127, 9.392, 24.082], [9.384, 9.387, 24.094], [5.273, 0.639, 24.516], [3.255, 9.347, 20.389], [1.738, 4.114, 20.826], [0.347, 2.387, 22.697], [7.541, 6.532, 18.583], [5.599, 5.891, 22.697], [5.27, 4.142, 24.511], [4.616, 9.342, 18.797], [4.123, 5.888, 24.081], [8.129, 2.387, 22.511], [5.829, 0.54, 19.13], [1.464, 0.639, 22.979], [4.625, 4.038, 16.846], [0.615, 7.822, 19.075], [2.555, 4.767, 18.61], [8.546, 5.979, 20.365], [0.35, 9.389, 22.699], [8.125, 5.891, 22.51], [9.516, 0.702, 20.623], [6.74, 4.939, 15.216], [4.367, 4.015, 20.628], [1.459, 7.638, 22.975], [5.737, 3.941, 18.956], [3.155, 2.337, 20.369], [9.266, 6.187, 16.108], [2.833, 0.644, 24.455], [0.456, 0.651, 19.201], [0.026, 7.633, 24.509], [3.334, 5.736, 20.336], [5.269, 7.639, 24.512], [4.528, 2.284, 18.737], [0.813, 4.068, 16.911], [8.088, 0.639, 24.472], [5.831, 7.709, 19.218], [4.124, 2.388, 24.084], [3.237, 7.294, 12.154], [2.872, 5.885, 22.492], [1.679, 0.816, 20.862], [1.461, 4.137, 22.977], [2.878, 9.4, 22.494], [4.318, 7.586, 20.624], [5.604, 9.392, 22.702], [8.402, 2.477, 20.473], [7.027, 4.253, 20.647], [2.83, 4.14, 24.45], [9.381, 2.385, 24.094], [0.344, 5.886, 22.694], [7.021, 7.594, 20.87], [8.084, 7.64, 24.467], [6.715, 4.14, 22.993], [0.026, 4.136, 24.512], [1.796, 2.29, 18.725], [2.877, 2.387, 22.493], [1.802, 9.584, 19.074], [2.83, 7.641, 24.444], [7.082, 2.265, 18.991], [8.45, 9.406, 20.411], [9.67, 2.446, 18.731], [9.379, 5.885, 24.093], [6.968, 0.613, 20.869], [8.083, 4.138, 24.467], [8.133, 9.397, 22.511], [0.512, 4.103, 19.121], [0.031, 0.636, 24.514], [1.81, 7.468, 20.67], [6.719, 0.64, 22.996], [8.134, 2.643, 15.344], [5.604, 2.389, 22.703], [6.714, 7.64, 22.994], [9.559, 4.164, 20.62], [2.009, 7.293, 17.605], [7.615, 5.919, 16.674], [4.283, 0.612, 20.6], [7.091, 9.38, 18.966], [9.852, 9.436, 18.811], [5.475, 3.109, 13.99], [4.979, 5.854, 18.931], [1.159, 0.552, 15.675], [2.488, 1.812, 16.109], [4.691, 4.4, 14.929], [9.582, 7.7, 20.642], [6.983, 0.826, 17.095], [7.488, 4.126, 17.551], [1.234, 10.464, 13.993], [0.606, 5.378, 14.79], [9.234, 4.648, 13.838], [1.255, 5.85, 12.722], [2.705, 4.324, 15.234], [3.941, 8.251, 15.664], [8.232, 2.104, 17.061], [10.057, 1.018, 16.631], [2.621, 3.523, 17.053], [6.344, 7.359, 16.128], [1.49, 8.306, 12.936], [7.641, 3.856, 13.702], [6.755, 4.854, 12.294]]}, "structure_after_r2SCAN": {"cell_angstrom": [10.5, 10.5, 30.0], "elements": "O O O Si O Si O Si O O O Si Si O Si O Si O O Si O O O Si Si O O O Si Si O Si O Si O Si O Si O Si O O Si O Si O O O O Si O O O O O O O O O O Si O Si O Si O O O O O Si O Hf Hf O Hf O O O O O O Hf O Hf Hf O Hf O Hf O O O O O Hf Hf Hf O O Hf O Hf O O O O Hf Hf O O O Hf O O O Hf O O Hf O O O Hf O O O O O O Hf O Hf O O O Hf O O Hf O O Hf O O Nb O O O O O Nb O Nb O O O O Y O O O O Nb O Nb O Y Nb O", "tags": "11101001101000111110100100000011100101010110010010110101001111001000111022211212212212111122111211121212112121212212112221222121211121221212122111111111111111111111111111", "positions_angstrom": [[2.525, 5.725, 10.131], [3.503, 1.598, 11.92], [4.55, 0.243, 9.982], [3.048, 6.274, 8.716], [5.589, 5.591, 9.826], [3.704, 4.766, 6.251], [3.866, 1.414, 7.761], [3.622, 0.112, 11.251], [9.866, 8.247, 12.34], [5.513, 8.206, 5.636], [4.602, 6.268, 14.303], [8.765, 9.824, 6.569], [5.03, 0.634, 8.578], [2.208, 0.648, 5.812], [2.446, 8.093, 15.894], [4.627, 9.699, 12.151], [5.601, 7.108, 9.294], [7.542, 9.501, 11.696], [8.606, 1.524, 10.037], [8.962, 6.721, 6.76], [6.092, 8.229, 13.519], [8.94, 5.704, 8.04], [10.147, 10.12, 5.724], [2.712, 5.815, 11.743], [7.987, 1.631, 8.555], [7.657, 6.452, 5.789], [0.04, 3.918, 9.197], [5.44, 9.821, 7.686], [5.764, 9.775, 6.079], [8.961, 4.293, 8.836], [1.715, 9.562, 16.18], [6.055, 8.838, 11.981], [0.858, 1.368, 9.313], [3.611, 1.467, 6.161], [2.461, 5.691, 5.648], [5.281, 7.643, 14.813], [8.666, 0.412, 7.758], [9.188, 1.782, 11.512], [1.766, 6.825, 7.894], [0.911, 10.258, 9.431], [6.324, 6.992, 7.833], [7.862, 4.296, 10.04], [3.732, 3.078, 11.247], [6.371, 1.542, 8.628], [6.106, 6.777, 6.228], [9.574, 0.407, 12.241], [8.414, 3.063, 7.906], [5.112, 5.533, 5.825], [2.166, 9.972, 10.65], [1.471, 6.856, 6.286], [6.018, 7.988, 10.578], [10.096, 9.562, 10.11], [4.819, 0.511, 5.484], [3.568, 4.416, 12.24], [8.879, 8.308, 7.165], [5.242, 3.231, 10.646], [3.632, 4.993, 7.871], [3.628, 3.132, 5.838], [1.599, 7.435, 14.686], [0.063, 2.662, 11.452], [9.197, 9.46, 11.58], [10.423, 5.868, 18.545], [1.202, 9.896, 6.231], [1.726, 8.403, 5.751], [6.353, 4.467, 10.658], [1.096, 9.805, 7.835], [4.09, 7.516, 8.914], [7.354, 10.024, 5.752], [7.989, 2.471, 12.307], [2.451, 3.164, 10.242], [0.882, 2.816, 10.047], [10.402, 6.494, 6.018], [4.343, 9.305, 23.623], [9.599, 9.3, 23.635], [5.489, 0.552, 24.057], [3.49, 9.246, 19.947], [1.928, 4.019, 20.374], [0.563, 2.3, 22.238], [7.76, 6.478, 18.214], [5.815, 5.804, 22.238], [5.485, 4.054, 24.052], [4.794, 9.279, 18.32], [4.339, 5.801, 23.622], [8.345, 2.3, 22.052], [6.007, 0.45, 18.647], [1.68, 0.552, 22.52], [4.625, 3.941, 16.336], [0.782, 7.753, 18.693], [2.706, 4.694, 18.157], [8.753, 5.914, 19.947], [0.566, 9.301, 22.24], [8.34, 5.803, 22.051], [9.724, 0.605, 20.216], [6.741, 5.05, 14.874], [4.543, 3.946, 20.202], [1.675, 7.55, 22.516], [5.939, 3.859, 18.59], [3.353, 2.258, 19.917], [9.324, 6.247, 15.758], [3.049, 0.556, 23.995], [0.661, 0.56, 18.807], [0.242, 7.546, 24.05], [3.521, 5.659, 19.865], [5.485, 7.552, 24.053], [4.742, 2.216, 18.309], [0.88, 4.014, 16.537], [8.303, 0.552, 24.013], [6.019, 7.632, 18.665], [4.34, 2.301, 23.625], [3.337, 7.244, 12.045], [3.088, 5.798, 22.033], [1.877, 0.772, 20.423], [1.676, 4.05, 22.518], [3.094, 9.312, 22.035], [4.534, 7.488, 20.108], [5.82, 9.305, 22.243], [8.604, 2.359, 20.021], [7.208, 4.133, 20.236], [3.046, 4.053, 23.991], [9.597, 2.297, 23.634], [0.56, 5.799, 22.234], [7.208, 7.539, 20.401], [8.3, 7.552, 24.008], [6.931, 4.052, 22.534], [0.242, 4.049, 24.052], [1.983, 2.204, 18.272], [3.093, 2.299, 22.034], [1.988, 9.486, 18.717], [3.046, 7.554, 23.985], [7.294, 2.166, 18.528], [8.614, 9.318, 19.953], [9.861, 2.313, 18.289], [9.594, 5.798, 23.634], [7.17, 0.528, 20.397], [8.299, 4.051, 24.008], [8.349, 9.309, 22.052], [0.667, 4.019, 18.692], [0.246, 0.549, 24.055], [2.02, 7.358, 20.247], [6.935, 0.553, 22.537], [8.121, 2.703, 15.012], [5.819, 2.302, 22.244], [6.93, 7.553, 22.535], [9.726, 4.062, 20.176], [2.163, 7.247, 17.233], [7.691, 5.88, 16.327], [4.479, 0.526, 20.144], [7.281, 9.305, 18.485], [10.034, 9.369, 18.378], [5.575, 3.072, 13.713], [5.177, 5.735, 18.447], [1.216, 0.525, 15.181], [2.55, 1.73, 15.657], [4.648, 4.397, 14.454], [9.78, 7.635, 20.234], [7.074, 0.735, 16.631], [7.615, 4.118, 17.186], [1.488, 10.345, 13.544], [0.626, 5.394, 14.566], [9.296, 4.675, 13.532], [1.295, 5.806, 12.518], [2.687, 4.243, 14.811], [3.983, 8.442, 15.432], [8.354, 1.986, 16.642], [10.064, 1.015, 16.018], [2.723, 3.446, 16.616], [6.29, 7.378, 16.119], [1.489, 8.262, 12.612], [7.681, 3.921, 13.455], [6.649, 4.95, 12.167]]}, "run_times": ["melt and quench of 2 cells with the learned potential PET-MAD, 64 runs (170 atoms): 3,307 to 7,091 s each on 4 vCPUs (AMD EPYC, Intel Xeon).", "r²SCAN relaxation, 127 runs (170 atoms): 112 to 1,051 s each on 16 vCPUs (AMD EPYC, Intel Xeon).", "HSE06 single point, 4 runs (170 atoms): 429 to 949 s each on 16 vCPUs (AMD EPYC, Intel Xeon)."]}